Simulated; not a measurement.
{"formula": "SrAcOsO6", "space_group": "P-31c", "property": "magnetic ordering temperature, exchange couplings and magnons", "method": {"name": "r²SCAN linear response, with a classical Monte Carlo", "program": "The DFT code and UppASD 6.0.2"}, "notes": ["These values belong to the calculated collinear order, which may well not be the real one, and another order would have others.", "The spins are turned slightly, with all the electrons free to relax, and the energy is mapped on E = −Σ J e·e over pairs of unit vectors, so a positive J favours parallel spins.", "The Curie–Weiss temperature is much rougher than an ordering temperature, and can have the wrong sign where couplings compete.", "A coupling's neighbours are the number of such pairs that an atom of its first site has, on average.", "The values leave out spin–orbit coupling.", "The remaining notes are on the crystal's structure and ground state.", "Without a U, r²SCAN can turn an insulating oxide or halide with moments into a metal.", "The magnetic orders were compared without spin–orbit coupling, which is strong on Os, and can change which is lowest.", "r²SCAN can give a metal moments that are too large, or that the real one lacks, and can choose the wrong order."], "caution": "Some of these results are doubtful; see the notes after them.", "values": {"curie_temperature_K": 211, "mean_field_temperature_K": 270, "curie_weiss_temperature_K": 270, "model_keeps_the_order": true, "magnon_bandwidth_meV": 193, "spin_wave_stiffness_meV_Å2": 731, "exchange_stiffness_pJ_per_m": 2.1, "mean_spins_with_what_they_induce_μB": {"Os": 1.0}, "chief_couplings": [{"pair": "Os–Os", "distance_Å": 5.69, "neighbours": 6, "J_meV": 6.7}, {"pair": "Os–Os", "distance_Å": 5.96, "neighbours": 6, "J_meV": 5.32}, {"pair": "Os–Os", "distance_Å": 9.06, "neighbours": 2, "J_meV": -0.52}, {"pair": "Os–Os", "distance_Å": 10.17, "neighbours": 6, "J_meV": -0.33}, {"pair": "Os–Os", "distance_Å": 10.17, "neighbours": 6, "J_meV": -0.04}, {"pair": "Os–Os", "distance_Å": 10.85, "neighbours": 6, "J_meV": 0.49}, {"pair": "Os–Os", "distance_Å": 10.85, "neighbours": 6, "J_meV": -0.18}]}, "structure": {"cell": {"a": 5.964, "c": 9.061}, "sites": [["Sr", "2b", 0, 0, 0], ["Ac", "2c", "1/3", "2/3", 0.25], ["Os", "2d", "2/3", "1/3", 0.25], ["O", "12i", 0.074, 0.4009, 0.634]], "relaxed_in": "r²SCAN", "starting_structure": "a calculated one from the Alexandria database"}, "ground_state": {"method": "r²SCAN", "program": "dft", "energy_above_hull_meV_per_atom": 97, "magnetic_order": "ferromagnetic"}, "notes_on_the_results": {"notes": ["An oxide or a halide without a gap is often a false metal, whose couplings can be far from the real crystal's.", "In this calculation it is a metal.", "All of one atom's couplings add up to: Os +69.9 meV. The model fades them out between 12 and 24 Å, and each sum is of the faded ones, though the chief couplings are given whole.", "In the model this order is stable against every small turn, so no spiral, canting or other order lies lower.", "Moments this small change their size as they turn, which the model leaves out, so the temperatures may be wrong by a factor of two or more.", "The magnons are from linear spin-wave theory without anisotropy. Their stiffness is the geometric mean of three principal values that run from 690 to 830 meV Å². The higher magnons would be broadened by the electrons' spin flips. The model holds these small moments at a fixed size, so its magnons may be far off.", "The response is on a k-mesh of 384 points, with a smearing of 0.1 eV.", "A metal's distant couplings converge slowly. In our test on 142 metals of up to 16 atoms, by the force theorem, a k-mesh 1.5 times as fine, with the couplings faded out by 36 Å, changed the mean-field temperature by a median 1%. It changed those stiffnesses and magnon speeds that we would give as values by a median 3%, and one in ten by over 14%, and it reversed the order's stability against small turns in 9 of the metals.", "The remaining notes are on the crystal's structure and ground state.", "The Os ions lie on a symmetry axis and, by a rough count from the net moment, may have their d level partly filled. Uniform strains that split it led to no clearly lower state, but no run started from a Jahn–Teller distortion that alternates from ion to ion. So r²SCAN could have missed a gap that needs such a distortion, or an order of the orbitals or charges."]}, "run_times": {"this_property": ["r²SCAN single point (18 atoms, 75 k-points, spin-polarised, light settings): 36 s on 4 vCPUs (Intel Xeon).", "r²SCAN single point with exchange couplings (18 atoms, 384 k-points, spin-polarised): 7.2 min on 8 vCPUs (Intel Xeon).", "UppASD, classical Heisenberg Monte Carlo temperature scan with the model's ground state and spin waves (2 spins and 412 couplings per cell, supercells of some thousands of spins): 2.1 min on 2 vCPUs (AMD EPYC).", "Together these used 65 vCPU-minutes."]}}